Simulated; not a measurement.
{"material": "amorphous Zr₉₃Al₇ oxide", "family": "amorphous high-κ oxides", "design": {"base": "Zr", "second": "Al", "second_percent": 7, "third": null, "third_percent": 0, "fourth": null, "fourth_percent": 0, "nitrogen": 0}, "nominal_atomic_percent": {"Al": 2.36, "O": 66.27, "Zr": 31.37}, "method": "One cell of this glass, which learned potentials quenched from the melt and DFT then relaxed. One cell's values scatter about the glass's. Springs kept the hot anions from pairing. So fast a quench leaves more disorder than a real glass has, and the composition may really crystallise or unmix. VASP then calculated the cells in r²SCAN+rVV10 at one k-point, without spin. A cell counts as relaxed if no force is over 0.15 eV/Å. A learned potential proposes how the ions follow a strain or a field, and directions in which it slides are pinned. That can leave one cell's modulus a fifth too high. The moduli are Voigt's averages, an upper bound. Neighbours are counted within 1.32 times the cation's usual distance to its three nearest anions, and their means are over the cations. The mean bond length averages each kind of bond's median. The formation energy is from the elements' crystals and molecules, whose runs had their own cutoff and k-meshes, with no correction. The electrons' responses are plain r²SCAN's. The spectrum is of independent electrons on a finer mesh, with the empty bands raised by HSE06's shift. Tauc's line is fitted where α is 30,000 to 200,000 per cm, and no gap is given where it ends well below the cells' lowest transitions. The index is at 633 nm, from ε∞ in a finite field, with that spectrum's dispersion.", "check_against_measurements": {"summary": "Against measurements on dense films and bulk glasses of oxides and oxynitrides, this method's mean error, and its root-mean-square error in a change, were: density 1% low and 5% (45 cases); Young's modulus 18% low and 21% (29 cases); index 1% high and 3% (34 cases); dielectric constant κ 3% low and 37% (76 cases); Tauc gap 13% low and 23% (31 cases, and 1 with no value). Over amorphous materials of all sorts, they were 1% high and 2% for 50 bond lengths, and 1% high and 13% for 53 coordination numbers. No formation energy or thermal conductivity was compared.", "properties": {"density": {"bar": "met", "least_change_taken_as_resolved": "12%"}, "Young's modulus": {"bar": "missed, with an error in a change of 21% (23% among films), against a bar of 11% and 64% for predicting no change", "least_change_taken_as_resolved": "26%"}, "refractive index": {"bar": "missed, with an error in a change of 4.1% among films, against a bar of 3.5% and 19% for predicting no change", "least_change_taken_as_resolved": "7%"}, "dielectric constant κ": {"bar": "missed, with an error in a change of 37% (45% among films), against a bar of 15% and 90% for predicting no change", "least_change_taken_as_resolved": "57%"}, "Tauc gap": {"bar": "missed, with an error in a change of 23%, against a bar of 9% and 39% for predicting no change", "least_change_taken_as_resolved": "26%"}, "mean bond length": {"bar": "missed, with an error in a change of 2.7% among films, against a bar of 2% and 22% for predicting no change", "least_change_taken_as_resolved": "4%"}, "mean coordination number": {"bar": "missed, with an error in a change of 13% (15% among films), against a bar of 10% and 69% for predicting no change", "least_change_taken_as_resolved": "17%"}}}, "known_limit": "In the comparison with measurements, five of nine films with much La or Zr had a calculated κ of 1.6 to 1.8 times the measured one, though two of LaLuO₃ had a third too little. So a rise in κ that comes from adding either may not be real.", "atoms_in_the_cell": {"Al": 2, "O": 67, "Zr": 32}, "density_g_per_cm3": 5.369, "youngs_modulus_gpa": 159.819, "mean_coordination": 6.412, "mean_bond_length_angstrom": 2.12, "formation_energy_ev_per_atom": -3.642, "bulk_modulus_gpa": 132.092, "shear_modulus_gpa": 61.547, "failures": [], "structure_from_the_learned_potential": {"cubic_cell_side_angstrom": 10.786, "positions_angstrom": {"Al": [[4.12, 8.467, 2.158], [5.981, 9.657, 0.073]], "O": [[4.599, 7.417, 8.243], [4.979, 5.802, 10.627], [8.007, 8.6, 3.445], [2.264, 0.44, 0.458], [1.013, 1.769, 5.377], [5.855, 9.425, 6.643], [7.492, 8.988, 0.694], [5.513, 1.773, 2.794], [8.38, 3.297, 0.29], [10.099, 2.757, 7.584], [8.709, 5.955, 3.143], [3.697, 6.78, 2.403], [3.056, 5.973, 6.234], [0.244, 0.296, 2.646], [6.584, 9.599, 9.179], [10.762, 2.915, 1.496], [2.389, 4.586, 0.983], [3.32, 0.874, 8.394], [8.553, 8.836, 7.962], [4.333, 7.939, 5.144], [2.78, 9.594, 2.367], [6.168, 6.886, 3.741], [7.888, 1.81, 6.334], [7.281, 10.61, 5.009], [10.597, 5.887, 1.252], [8.357, 0.771, 10.656], [2.169, 6.02, 9.092], [0.501, 1.719, 9.83], [2.612, 4.851, 3.994], [1.081, 7.666, 6.386], [5.969, 1.576, 8.086], [10.152, 8.77, 2.19], [2.945, 9.849, 6.136], [5.772, 5.16, 5.695], [4.937, 3.964, 8.319], [2.675, 3.245, 9.365], [4.944, 4.378, 3.061], [3.273, 3.032, 6.253], [8.956, 0.49, 8.264], [0.092, 9.884, 10.316], [7.876, 5.747, 0.797], [9.875, 9.851, 5.543], [1.076, 7.11, 3.755], [9.771, 6.184, 5.687], [2.414, 2.229, 2.675], [5.883, 3.3, 0.072], [9.483, 7.746, 10.538], [0.871, 0.256, 7.428], [1.759, 7.539, 0.565], [5.23, 9.63, 2.893], [7.891, 0.547, 2.572], [3.785, 2.399, 0.679], [7.883, 3.621, 8.583], [10.155, 6.729, 8.189], [0.884, 4.62, 6.955], [10.243, 4.549, 9.576], [7.276, 6.14, 8.52], [3.61, 0.983, 4.432], [2.51, 8.831, 8.892], [7.578, 7.597, 5.987], [8.146, 4.359, 6.09], [4.589, 8.621, 0.425], [5.74, 2.563, 5.28], [0.028, 4.27, 3.717], [9.478, 1.497, 4.383], [7.839, 3.185, 2.816], [5.482, 0.524, 0.424]], "Zr": [[4.398, 4.386, 1.176], [6.472, 3.493, 6.952], [9.872, 8.023, 6.559], [0.182, 6.397, 10.012], [8.593, 7.519, 1.706], [9.269, 4.377, 1.914], [10.049, 1.154, 6.41], [1.713, 2.609, 0.425], [4.512, 2.208, 9.438], [0.475, 2.287, 3.472], [3.028, 8.086, 6.851], [7.004, 4.87, 10.05], [7.315, 1.766, 4.25], [8.829, 9.612, 9.883], [9.28, 10.183, 3.563], [2.633, 0.939, 6.327], [2.791, 4.482, 7.739], [1.001, 9.673, 1.413], [9.387, 2.281, 9.515], [4.393, 6.059, 4.449], [9.64, 4.785, 7.533], [7.676, 5.928, 4.851], [1.663, 10.692, 9.214], [6.181, 8.877, 4.56], [3.916, 0.665, 2.169], [7.088, 0.148, 7.273], [6.589, 7.886, 7.854], [3.518, 7.279, 9.98], [3.966, 2.943, 4.289], [7.132, 1.803, 1.178], [1.063, 5.729, 5.205], [1.66, 6.126, 2.207]]}}, "structure_relaxed_by_dft": {"cubic_cell_side_angstrom": 10.775, "positions_angstrom": {"Al": [[4.107, 8.456, 2.16], [5.966, 9.654, 0.065]], "O": [[4.594, 7.398, 8.233], [4.984, 5.804, 10.603], [7.999, 8.591, 3.447], [2.266, 0.436, 0.46], [1.015, 1.772, 5.364], [5.841, 9.402, 6.63], [7.472, 8.985, 0.694], [5.519, 1.76, 2.788], [8.363, 3.292, 0.289], [10.093, 2.758, 7.577], [8.704, 5.955, 3.138], [3.698, 6.762, 2.387], [3.059, 5.965, 6.226], [0.233, 0.307, 2.636], [6.571, 9.578, 9.163], [10.741, 2.918, 1.492], [2.388, 4.579, 0.98], [3.323, 0.869, 8.389], [8.542, 8.83, 7.955], [4.319, 7.938, 5.115], [2.771, 9.581, 2.37], [6.166, 6.87, 3.732], [7.879, 1.807, 6.329], [7.269, 10.602, 4.998], [10.583, 5.893, 1.253], [8.342, 0.768, 10.645], [2.17, 6.01, 9.089], [0.504, 1.714, 9.823], [2.621, 4.83, 3.996], [1.076, 7.656, 6.381], [5.955, 1.56, 8.075], [10.146, 8.759, 2.207], [2.916, 9.839, 6.117], [5.763, 5.151, 5.701], [4.941, 3.956, 8.324], [2.679, 3.231, 9.361], [4.949, 4.365, 3.065], [3.271, 3.031, 6.254], [8.95, 0.49, 8.258], [0.091, 9.866, 10.299], [7.865, 5.749, 0.791], [9.859, 9.848, 5.544], [1.095, 7.102, 3.758], [9.76, 6.168, 5.678], [2.393, 2.219, 2.681], [5.877, 3.31, 0.082], [9.467, 7.74, 10.532], [0.874, 0.264, 7.424], [1.748, 7.541, 0.566], [5.224, 9.616, 2.885], [7.896, 0.554, 2.561], [3.784, 2.4, 0.701], [7.872, 3.6, 8.574], [10.156, 6.731, 8.18], [0.889, 4.618, 6.959], [10.219, 4.552, 9.58], [7.286, 6.12, 8.487], [3.61, 0.978, 4.415], [2.505, 8.815, 8.872], [7.573, 7.586, 5.977], [8.148, 4.336, 6.077], [4.577, 8.622, 0.427], [5.726, 2.561, 5.276], [0.056, 4.297, 3.699], [9.468, 1.508, 4.384], [7.838, 3.196, 2.827], [5.479, 0.541, 0.387]], "Zr": [[4.403, 4.396, 1.178], [6.468, 3.48, 6.946], [9.856, 8.016, 6.549], [0.183, 6.403, 10.0], [8.582, 7.517, 1.711], [9.252, 4.381, 1.897], [10.044, 1.153, 6.408], [1.715, 2.607, 0.432], [4.519, 2.192, 9.443], [0.453, 2.288, 3.466], [3.024, 8.078, 6.836], [7.002, 4.867, 10.03], [7.305, 1.772, 4.245], [8.813, 9.602, 9.876], [9.271, 10.183, 3.564], [2.632, 0.94, 6.319], [2.803, 4.484, 7.744], [0.991, 9.658, 1.41], [9.381, 2.275, 9.509], [4.396, 6.048, 4.447], [9.629, 4.778, 7.53], [7.675, 5.908, 4.843], [1.67, 10.681, 9.208], [6.177, 8.867, 4.548], [3.896, 0.67, 2.188], [7.085, 0.142, 7.261], [6.58, 7.873, 7.839], [3.519, 7.276, 9.973], [3.954, 2.95, 4.29], [7.118, 1.803, 1.175], [1.059, 5.714, 5.199], [1.65, 6.104, 2.206]]}}, "run_times": ["melt and quench on the learned potential PET-MAD-S 1.6 (with VASP's single points, to correct its pressure), 6 runs (98 to 101 atoms): 3,954 to 9,248 s each on 4 vCPUs (AMD EPYC, Intel Xeon).", "r²SCAN+rVV10 relaxation in VASP, 6 runs (98 to 101 atoms): 296 to 1,331 s each on 16 vCPUs (AMD EPYC, Intel Xeon).", "r²SCAN response to a field in VASP, 4 runs (98 to 101 atoms): 1,624 to 3,110 s each on 16 vCPUs (AMD EPYC, Intel Xeon).", "r²SCAN+rVV10 force constants in VASP, 4 runs (98 to 101 atoms): 460 to 658 s each on 16 vCPUs (AMD EPYC, Intel Xeon).", "r²SCAN+rVV10 elastic constants in VASP, 6 runs (98 to 101 atoms): 687 to 1,087 s each on 16 vCPUs (AMD EPYC, Intel Xeon).", "HSE06 levels in VASP, 4 runs (98 to 101 atoms): 238 to 320 s each on 16 vCPUs (AMD EPYC, Intel Xeon).", "r²SCAN optical spectrum in VASP, 4 runs (98 to 101 atoms): 743 to 916 s each on 16 vCPUs (AMD EPYC, Intel Xeon)."]}